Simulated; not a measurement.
{"formula": "MnCu3Au3", "space_group": "P6_3/m", "property": "relaxed structure and formation energy", "method": {"name": "r²SCAN", "program": "our DFT code", "known_error": "On magnetic metals in our tests, it missed measured formation enthalpies by 0.08 eV per atom and volumes by 2% on average. Its competing phases and elements may have used any of our builds. Put on one zero, their energies agreed within 0.13 meV per atom in nine of ten, but about one magnetic run in fifty ended in another state."}, "notes": ["A learned potential took the relaxation's first steps, and DFT finished it. No distortion of lower symmetry was looked for, except any that an order of spins or orbitals brings, so the crystal may be unstable against one.", "The values with spin–orbit coupling rest on a further run, with no atom moved and the spins started along c. All the others leave it out. In our tests on six compounds, our DFT code and VASP differed by 0.01 eV per atom on average in the coupling's effect on the formation energy.", "The hull is built from a list of measured and predicted phases of these elements, in the same method. Most of those were relaxed by a learned potential and then loosely by DFT, which in a few left the potential's cell as it was.", "In our tests the cohesive energies of 22 transition metals missed by 0.4 eV per atom on average, and a compound carries its elements' errors in proportion.", "The states at the Fermi level are averaged over about 0.1 eV.", "The formation energy is relative to antiferromagnetic δ-Mn (lower in r²SCAN than its usual form), fcc Cu and fcc Au.", "Our list of phases has no other structure of this formula, so none was compared.", "r²SCAN can give a metal moments that are too large, or that the real one lacks, and can choose the wrong order."], "structure": {"cell": {"a": 7.258, "c": 4.554}, "sites": [["Mn", "2c", "1/3", "2/3", 0.25], ["Cu", "6h", 0.4823, 0.107, 0.25], ["Au", "6h", 0.0418, 0.7849, 0.25]], "relaxed_in": "r²SCAN", "before_relaxation": {"source": "a calculated one from the Alexandria database", "space_group": "P6_3/m", "cell": {"a": 7.311, "c": 4.615}, "sites": [["Mn", "2c", "1/3", "2/3", 0.25], ["Cu", "6h", 0.4831, 0.1071, 0.25], ["Au", "6h", 0.0451, 0.7881, 0.25]]}}, "values": {"formation_energy_eV_per_atom": -0.055, "energy_above_hull_meV_per_atom": 97, "cohesive_energy_eV_per_atom": 3.65, "band_gap_eV": 0.0, "states_at_fermi_level_per_eV_per_atom": 0.31, "unenhanced_sommerfeld_coefficient_mJ_per_K2_per_mol_of_atoms": 0.74, "density_g_per_cm3": 13.37, "volume_Å3_per_atom": 14.84, "magnetic_order": "antiferromagnetic", "kind_of_order_is_decided_in_this_method": true, "net_moment_μB_per_formula_unit": 0.0, "formation_energy_with_spin_orbit_eV_per_atom": -0.065, "band_gap_with_spin_orbit_eV": 0.0, "states_at_fermi_level_with_spin_orbit_per_eV_per_atom": 0.32, "dimensions_of_bonding": 3, "is_polar": false, "nearest_neighbours_Å": {"Cu–Au": 2.61, "Mn–Au": 2.65}, "neighbours": {"Mn": "3 Au at 2.65 Å and 9 Cu (6 at 2.73 and 3 at 2.82 Å) [anticuboctahedron]", "Cu": "5 Au at 2.61 to 2.87 Å, 4 Cu (2 at 2.62 and 2 at 2.84 Å) and 3 Mn (2 at 2.73 and 1 at 2.82 Å) [anticuboctahedron]", "Au": "5 Cu at 2.61 to 2.87 Å, 1 Mn at 2.65 Å and 6 Au (4 at 2.86 and 2 at 3.00 Å) [anticuboctahedron]"}, "lowest_mixture_of_other_formulas": [{"formula": "Cu3Au", "space_group": "Pm-3m", "share_of_atoms": 0.571, "formation_energy_eV_per_atom": -0.041, "structure_is_from": "the Materials Project"}, {"formula": "MnAu2", "space_group": "I4/mmm", "share_of_atoms": 0.429, "formation_energy_eV_per_atom": -0.299, "structure_is_from": "the Materials Project"}], "energy_above_that_mixture_meV_per_atom": 97}, "run_times": {"relaxation_and_ground_state": ["The learned potential PET-OMat, first guess at the structure, which DFT may not use (14 atoms): 7 s on 4 vCPUs (Intel Xeon).", "Our DFT code, r²SCAN single point, 3 runs (14 atoms, spin-polarised): from 22 s (80 k-points) to 67 s (200 k-points, light settings) on 4 vCPUs (Intel Xeon), summing to 2.0 min.", "Our DFT code, r²SCAN single point, 7 runs (spin-polarised): from 18 s (14 atoms, 288 k-points, light settings) to 2.0 min (28 atoms, 144 k-points, light settings) on 16 vCPUs (Intel Xeon), summing to 6.5 min.", "Our DFT code, r²SCAN relaxation (14 atoms, 200 k-points, spin-polarised, 5 steps): 24 s on 16 vCPUs (Intel Xeon).", "Our DFT code, r²SCAN single point (14 atoms, 539 k-points, spin-polarised): 5.1 min on 16 vCPUs (Intel Xeon).", "Our DFT code, r²SCAN single point with band energies (14 atoms, 539 k-points, bands at 146 k-points, spin-polarised): 88 s on 16 vCPUs (Intel Xeon).", "Our DFT code, r²SCAN single point with density of states (14 atoms, 112 k-points, 896-point k-mesh for the density of states, spin-polarised): 23 s on 16 vCPUs (Intel Xeon).", "Our DFT code, r²SCAN+SOC single point with density of states (14 atoms, 112 k-points, 896-point k-mesh for the density of states): 2.6 min on 16 vCPUs (Intel Xeon).", "Together these used 4.5 vCPU-hours."]}}